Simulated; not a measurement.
{"material": "amorphous SiO₂ on Ga₂AsP", "family": "amorphous insulators on silicon, germanium and other cubic channels", "design": {"channel": "Ga2AsP", "host": "Si", "guest": null, "share": 0.5, "nitrogen": 0}, "what": "one periodic stack of amorphous SiO₂ and Ga₂AsP(001), with two interfaces", "formula": "Ga48As20O106P20Si47", "method": "A stack is periodic, with two abrupt interfaces on Ga₂AsP(001), and has no native oxide, interlayer, hydrogen or fixed charge. Both of the channel's faces end in Ga. The insulator has just enough extra anions to take the electrons of the faces' cut bonds. The channel is an unstrained, ordered cell of eight atoms, and not a random alloy. The insulator was melted and quenched between the faces by the learned potential PET-MAD, with every mass set to 25 u, under restraints that keep the channel whole, its back bonds free of anions, the anions apart and the film unpolarised. Then r²SCAN relaxed it for up to about eight steps at one k-point, with the channel's inner planes held, and lined up the two sides by the potentials at their atoms. The insulator's edges are medians over 6 cells of the glass alone, which PET-MAD quenched and r²SCAN relaxed. They are from PBE0 with 1/ε∞ of exact exchange, in one snapshot of PET-MAD's zero-point and 300 K vibrations. The channel's edges are HSE06's at r²SCAN's lattice, with the valence edge raised as spin–orbit coupling raises r²SCAN's. The code is our DFT code, but for the channel's lattice and spin–orbit shift and the glass's ε∞, which are VASP's.", "check_against_measurements": {"summary": "This method failed its check, against internal photoemission from one group on 12 channels and photoemission from seven groups on silicon. Between channels, a change in the insulator's conduction edge over the channel's valence edge was 0.68 eV off (root mean square), where 0.5 was allowed and predicting no change gives 0.70. A change of insulator was 0.69 eV off for electrons, against 0.64, and 0.87 for holes, against 0.92. Without silica, both were about twice as far off as predicting no change. Against internal photoemission, the conduction edges of insulators other than silica lay 0.5 eV too low on silicon, on average, and 0.5 eV too high on germanium. Barriers for holes were 0.7 eV too high on average, and Al₂O₃'s and HfO₂'s on silicon 0.9 to 2.3 eV too high. Nine of the alloy channels weren't compared, SiGe among them. The channel's gap, which the barrier for electrons subtracts, is unchecked, as are the density, the permittivity and the bonds.", "properties": {}}, "caveats": ["The potential feels no long-range field, and it sets where the ions near the interface end up, and so the interface's dipole. Melting eight pairs again in r²SCAN moved their mean barriers by up to 0.7 eV, and the standard errors leave that out.", "A stack has a gap if r²SCAN gives it over 0.3 eV at its one k-point. The others are averaged in, and the mean is unsound if they are the majority.", "By our own rule, a cell is partly crystallised if its cations' strongest Bragg peak is over half a perfect crystal's. Glassy ones have 0.15 to 0.4 of it, and some lie between.", "The hybrid's gaps of these glasses can miss those of real films by about 2 eV either way. Silica's is 9.9 eV against a measured 8.9 (Afanas'ev and Stesmans, 2000)."], "this_stack": {"electron_barrier_ev": 2.904, "hole_barrier_ev": 5.111, "r2scan_gap_at_one_k_point_ev": 0.245}, "mean_of_all_stacks": {"electron_barrier_ev": 3.766, "hole_barrier_ev": 4.249, "percent_with_a_gap": 90.0}, "partly_crystallised": false, "strongest_bragg_peak_of_the_cations": 0.224, "mean_atom_of_the_channel_faces": {"bonds_to_insulator_anions": 1.875, "bonds_to_insulator_cations": 0.125, "bonds_along_the_face": 0.125, "share_with_under_four_bonds": 0.0}, "largest_force_left_ev_angstrom": 0.036, "quench_ps": 13.8, "structure_from_learned_potential": {"lattice_angstrom": [[11.115, 0.0, 0.0], [0.0, 11.115, 0.0], [0.0, 0.0, 33.795]], "sites_fractional": [["Ga", 0.0237, 0.0174, 0.4173], ["Ga", 0.2255, 0.2408, 0.4204], ["Ga", 0.0099, 0.5076, 0.4046], ["Ga", 0.2357, 0.7567, 0.3962], ["Ga", 0.5292, 0.0236, 0.4271], ["Ga", 0.7283, 0.2458, 0.4098], ["Ga", 0.5437, 0.5487, 0.4164], ["Ga", 0.7141, 0.7067, 0.4172], ["P", 0.13, 0.3702, 0.3699], ["As", 0.3761, 0.124, 0.3791], ["P", 0.1141, 0.8921, 0.3651], ["As", 0.3842, 0.6262, 0.3685], ["P", 0.6175, 0.3836, 0.3708], ["As", 0.8776, 0.1262, 0.3731], ["P", 0.6227, 0.8741, 0.3777], ["As", 0.8637, 0.6242, 0.3688], ["Ga", 0.0035, 0.2479, 0.3306], ["Ga", 0.2528, 0.0091, 0.3307], ["Ga", 0.9988, 0.7499, 0.3292], ["Ga", 0.2487, 0.4993, 0.3299], ["Ga", 0.4991, 0.2484, 0.3331], ["Ga", 0.7459, 0.9978, 0.334], ["Ga", 0.509, 0.7581, 0.3308], ["Ga", 0.7418, 0.496, 0.3288], ["P", 0.125, 0.125, 0.2878], ["As", 0.375, 0.375, 0.2878], ["P", 0.125, 0.625, 0.2878], ["As", 0.375, 0.875, 0.2878], ["P", 0.625, 0.125, 0.2878], ["As", 0.875, 0.375, 0.2878], ["P", 0.625, 0.625, 0.2878], ["As", 0.875, 0.875, 0.2878], ["Ga", 0.0044, 0.0, 0.2467], ["Ga", 0.2456, 0.25, 0.2467], ["Ga", 0.0044, 0.5, 0.2467], ["Ga", 0.2456, 0.75, 0.2467], ["Ga", 0.5044, 0.0, 0.2467], ["Ga", 0.7456, 0.25, 0.2467], ["Ga", 0.5044, 0.5, 0.2467], ["Ga", 0.7456, 0.75, 0.2467], ["P", 0.125, 0.375, 0.2056], ["As", 0.375, 0.125, 0.2056], ["P", 0.125, 0.875, 0.2056], ["As", 0.375, 0.625, 0.2056], ["P", 0.625, 0.375, 0.2056], ["As", 0.875, 0.125, 0.2056], ["P", 0.625, 0.875, 0.2056], ["As", 0.875, 0.625, 0.2056], ["Ga", 0.0044, 0.25, 0.1644], ["Ga", 0.2456, 0.0, 0.1644], ["Ga", 0.0044, 0.75, 0.1644], ["Ga", 0.2456, 0.5, 0.1644], ["Ga", 0.5044, 0.25, 0.1644], ["Ga", 0.7456, 0.0, 0.1644], ["Ga", 0.5044, 0.75, 0.1644], ["Ga", 0.7456, 0.5, 0.1644], ["P", 0.125, 0.125, 0.1233], ["As", 0.375, 0.375, 0.1233], ["P", 0.125, 0.625, 0.1233], ["As", 0.375, 0.875, 0.1233], ["P", 0.625, 0.125, 0.1233], ["As", 0.875, 0.375, 0.1233], ["P", 0.625, 0.625, 0.1233], ["As", 0.875, 0.875, 0.1233], ["Ga", 0.9948, 0.0053, 0.083], ["Ga", 0.2493, 0.2528, 0.0833], ["Ga", 0.0063, 0.4903, 0.0813], ["Ga", 0.2595, 0.7401, 0.086], ["Ga", 0.5117, 0.9904, 0.0806], ["Ga", 0.7558, 0.2438, 0.0823], ["Ga", 0.4982, 0.5045, 0.0821], ["Ga", 0.7454, 0.7505, 0.0796], ["P", 0.1405, 0.3763, 0.0387], ["As", 0.382, 0.125, 0.0449], ["P", 0.1297, 0.8687, 0.054], ["As", 0.3876, 0.6426, 0.0382], ["P", 0.6179, 0.362, 0.0475], ["As", 0.8787, 0.1263, 0.0349], ["P", 0.627, 0.8735, 0.0307], ["As", 0.8595, 0.6028, 0.0423], ["Ga", 0.055, 0.2178, 0.9988], ["Ga", 0.2488, 0.9843, 0.0156], ["Ga", 0.0138, 0.7367, 0.0195], ["Ga", 0.2415, 0.5353, 0.9998], ["Ga", 0.5151, 0.2399, 0.0024], ["Ga", 0.7261, 0.0272, 0.989], ["Ga", 0.5402, 0.7221, 0.9811], ["Ga", 0.7089, 0.4787, 0.0004], ["O", 0.2786, 0.8728, 0.5682], ["Si", 0.6593, 0.9757, 0.8685], ["Si", 0.5598, 0.4895, 0.6299], ["O", 0.1002, 0.9046, 0.8385], ["Si", 0.2481, 0.8666, 0.6142], ["Si", 0.1223, 0.0238, 0.8664], ["Si", 0.115, 0.6792, 0.6567], ["O", 0.7179, 0.313, 0.6795], ["O", 0.5787, 0.2387, 0.6209], ["O", 0.8002, 0.7471, 0.4608], ["Si", 0.9803, 0.075, 0.6701], ["O", 0.6307, 0.1115, 0.6922], ["O", 0.2225, 0.2386, 0.7346], ["O", 0.1213, 0.1296, 0.4368], ["O", 0.4814, 0.467, 0.8983], ["Si", 0.9023, 0.3971, 0.9465], ["O", 0.8968, 0.0549, 0.5676], ["O", 0.8323, 0.2847, 0.5808], ["O", 0.6404, 0.441, 0.7496], ["O", 0.7535, 0.6273, 0.8816], ["Si", 0.8798, 0.3904, 0.4785], ["O", 0.0838, 0.5723, 0.9028], ["Si", 0.3101, 0.5932, 0.5434], ["O", 0.9829, 0.4537, 0.5731], ["Si", 0.5143, 0.139, 0.9202], ["Si", 0.8001, 0.9427, 0.6359], ["O", 0.4462, 0.4982, 0.4553], ["Si", 0.4803, 0.3626, 0.8639], ["O", 0.6953, 0.9942, 0.5292], ["O", 0.1929, 0.9844, 0.9059], ["O", 0.9568, 0.9271, 0.4553], ["O", 0.1695, 0.1, 0.9777], ["O", 0.1736, 0.5973, 0.5614], ["O", 0.8103, 0.9702, 0.9461], ["O", 0.4294, 0.6605, 0.7214], ["O", 0.8864, 0.8499, 0.5256], ["O", 0.7636, 0.1042, 0.6287], ["O", 0.5067, 0.8664, 0.546], ["O", 0.2433, 0.628, 0.6727], ["O", 0.4847, 0.025, 0.7676], ["O", 0.7202, 0.0006, 0.7545], ["O", 0.8933, 0.9748, 0.8149], ["Si", 0.2052, 0.2866, 0.8436], ["O", 0.8349, 0.4872, 0.707], ["Si", 0.3252, 0.4557, 0.4768], ["O", 0.8115, 0.4593, 0.5174], ["O", 0.5537, 0.0155, 0.8985], ["O", 0.3969, 0.6606, 0.5777], ["Si", 0.6141, 0.5038, 0.7933], ["O", 0.3881, 0.9615, 0.7027], ["O", 0.5968, 0.8089, 0.7597], ["Si", 0.3881, 0.7874, 0.551], ["O", 0.9797, 0.1752, 0.6343], ["O", 0.9268, 0.3523, 0.7631], ["Si", 0.368, 0.9553, 0.7501], ["O", 0.3728, 0.8273, 0.6387], ["O", 0.9153, 0.853, 0.9998], ["O", 0.0551, 0.5737, 0.6313], ["O", 0.2036, 0.6695, 0.7476], ["Si", 0.379, 0.9649, 0.6555], ["O", 0.5122, 0.6111, 0.7908], ["O", 0.9891, 0.0701, 0.8789], ["O", 0.3162, 0.9277, 0.97], ["O", 0.3711, 0.129, 0.9308], ["O", 0.5341, 0.2446, 0.8875], ["O", 0.8988, 0.7475, 0.8317], ["Si", 0.9184, 0.8096, 0.4793], ["O", 0.1008, 0.0701, 0.6958], ["O", 0.9058, 0.3994, 0.899], ["O", 0.7587, 0.739, 0.9515], ["Si", 0.1515, 0.113, 0.7385], ["O", 0.2378, 0.7861, 0.4491], ["O", 0.9746, 0.4707, 0.4551], ["Si", 0.6858, 0.7301, 0.9088], ["O", 0.7398, 0.5663, 0.8076], ["O", 0.2821, 0.3261, 0.4622], ["Si", 0.0294, 0.6342, 0.9415], ["Si", 0.477, 0.1506, 0.5986], ["O", 0.0379, 0.7233, 0.6953], ["Si", 0.4785, 0.7227, 0.7616], ["Si", 0.9566, 0.4583, 0.7317], ["Si", 0.2119, 0.3584, 0.7077], ["O", 0.351, 0.465, 0.5257], ["O", 0.2391, 0.0154, 0.7591], ["O", 0.1987, 0.4045, 0.6005], ["Si", 0.8905, 0.3771, 0.5474], ["O", 0.5488, 0.7296, 0.9261], ["O", 0.0228, 0.8139, 0.7698], ["Si", 0.8342, 0.618, 0.8401], ["O", 0.647, 0.5086, 0.5963], ["Si", 0.4609, 0.4694, 0.9461], ["Si", 0.8799, 0.1622, 0.5987], ["Si", 0.2959, 0.6053, 0.7164], ["Si", 0.7397, 0.0271, 0.7086], ["O", 0.3586, 0.233, 0.5995], ["Si", 0.1494, 0.6757, 0.4608], ["O", 0.2123, 0.5523, 0.4758], ["O", 0.7558, 0.0848, 0.8667], ["O", 0.6012, 0.5091, 0.6761], ["O", 0.4654, 0.3341, 0.9627], ["O", 0.1096, 0.6404, 0.4144], ["Si", 0.9802, 0.8569, 0.8138], ["O", 0.7688, 0.8827, 0.5948], ["O", 0.5937, 0.1333, 0.9645], ["O", 0.2466, 0.9999, 0.6361], ["O", 0.9419, 0.9518, 0.6465], ["O", 0.9501, 0.2991, 0.5112], ["O", 0.7324, 0.9129, 0.677], ["O", 0.3308, 0.5265, 0.955], ["O", 0.4986, 0.993, 0.4804], ["Si", 0.0003, 0.2572, 0.7894], ["O", 0.5698, 0.5458, 0.9733], ["O", 0.4777, 0.0441, 0.6323], ["O", 0.6419, 0.1329, 0.4335], ["Si", 0.3121, 0.3508, 0.6229], ["O", 0.5057, 0.1007, 0.5553], ["O", 0.0366, 0.1339, 0.7668], ["Si", 0.667, 0.1986, 0.656], ["O", 0.5633, 0.4078, 0.8266], ["O", 0.1966, 0.1401, 0.8493], ["O", 0.1277, 0.3167, 0.8037], ["O", 0.0319, 0.7166, 0.4856], ["O", 0.0062, 0.3042, 0.9579], ["O", 0.262, 0.3129, 0.666], ["O", 0.3314, 0.7117, 0.5143], ["O", 0.977, 0.7684, 0.9314], ["O", 0.8685, 0.094, 0.7018], ["Si", 0.6042, 0.9458, 0.7773], ["O", 0.3452, 0.3286, 0.8471], ["Si", 0.6971, 0.4395, 0.7043], ["Si", 0.8852, 0.0878, 0.8457], ["O", 0.1329, 0.7903, 0.6269], ["Si", 0.5493, 0.9915, 0.5243], ["O", 0.615, 0.9486, 0.8242], ["O", 0.9874, 0.5815, 0.7554], ["O", 0.1275, 0.3659, 0.8748], ["O", 0.7744, 0.3711, 0.9666], ["O", 0.9501, 0.5262, 0.8408], ["Si", 0.0196, 0.4628, 0.8773], ["Si", 0.8119, 0.9428, 0.551], ["O", 0.0735, 0.4109, 0.7066], ["O", 0.9101, 0.2161, 0.8245], ["O", 0.1186, 0.6518, 0.981], ["O", 0.7134, 0.8503, 0.8837], ["Si", 0.102, 0.5088, 0.5907], ["O", 0.7829, 0.3333, 0.4505], ["O", 0.9326, 0.5383, 0.9592], ["Si", 0.2645, 0.0369, 0.9431], ["Si", 0.0619, 0.7003, 0.7424], ["Si", 0.8677, 0.8392, 0.9553], ["O", 0.4222, 0.4458, 0.6302], ["O", 0.2984, 0.462, 0.7258], ["O", 0.3737, 0.8234, 0.7717]]}, "structure_after_r2scan": {"lattice_angstrom": [[11.115, 0.0, 0.0], [0.0, 11.115, 0.0], [0.0, 0.0, 33.795]], "sites_fractional": [["Ga", 0.0236, 0.0111, 0.4153], ["Ga", 0.2207, 0.2414, 0.4197], ["Ga", 0.0081, 0.5067, 0.4041], ["Ga", 0.2344, 0.7561, 0.3961], ["Ga", 0.5289, 0.0184, 0.4257], ["Ga", 0.7266, 0.2503, 0.4077], ["Ga", 0.5424, 0.5448, 0.4159], ["Ga", 0.7089, 0.6993, 0.4192], ["P", 0.1284, 0.3698, 0.3687], ["As", 0.375, 0.1238, 0.3775], ["P", 0.1147, 0.8905, 0.3637], ["As", 0.3831, 0.6262, 0.3686], ["P", 0.6138, 0.3861, 0.3688], ["As", 0.8776, 0.1267, 0.3727], ["P", 0.6242, 0.8717, 0.3764], ["As", 0.8615, 0.6276, 0.3686], ["Ga", 0.0027, 0.2464, 0.3297], ["Ga", 0.2526, 0.0088, 0.3298], ["Ga", 0.9989, 0.7481, 0.3291], ["Ga", 0.2489, 0.5003, 0.3299], ["Ga", 0.4999, 0.2468, 0.3322], ["Ga", 0.7448, 0.999, 0.3336], ["Ga", 0.509, 0.7559, 0.3302], ["Ga", 0.7419, 0.4974, 0.3283], ["P", 0.125, 0.125, 0.2878], ["As", 0.375, 0.375, 0.2878], ["P", 0.125, 0.625, 0.2878], ["As", 0.375, 0.875, 0.2878], ["P", 0.625, 0.125, 0.2878], ["As", 0.875, 0.375, 0.2878], ["P", 0.625, 0.625, 0.2878], ["As", 0.875, 0.875, 0.2878], ["Ga", 0.0044, 0.0, 0.2467], ["Ga", 0.2456, 0.25, 0.2467], ["Ga", 0.0044, 0.5, 0.2467], ["Ga", 0.2456, 0.75, 0.2467], ["Ga", 0.5044, 0.0, 0.2467], ["Ga", 0.7456, 0.25, 0.2467], ["Ga", 0.5044, 0.5, 0.2467], ["Ga", 0.7456, 0.75, 0.2467], ["P", 0.125, 0.375, 0.2056], ["As", 0.375, 0.125, 0.2056], ["P", 0.125, 0.875, 0.2056], ["As", 0.375, 0.625, 0.2056], ["P", 0.625, 0.375, 0.2056], ["As", 0.875, 0.125, 0.2056], ["P", 0.625, 0.875, 0.2056], ["As", 0.875, 0.625, 0.2056], ["Ga", 0.0044, 0.25, 0.1644], ["Ga", 0.2456, 0.0, 0.1644], ["Ga", 0.0044, 0.75, 0.1644], ["Ga", 0.2456, 0.5, 0.1644], ["Ga", 0.5044, 0.25, 0.1644], ["Ga", 0.7456, 0.0, 0.1644], ["Ga", 0.5044, 0.75, 0.1644], ["Ga", 0.7456, 0.5, 0.1644], ["P", 0.125, 0.125, 0.1233], ["As", 0.375, 0.375, 0.1233], ["P", 0.125, 0.625, 0.1233], ["As", 0.375, 0.875, 0.1233], ["P", 0.625, 0.125, 0.1233], ["As", 0.875, 0.375, 0.1233], ["P", 0.625, 0.625, 0.1233], ["As", 0.875, 0.875, 0.1233], ["Ga", 0.9943, 0.0058, 0.0827], ["Ga", 0.2486, 0.2534, 0.0827], ["Ga", 0.005, 0.491, 0.0809], ["Ga", 0.2583, 0.7414, 0.0857], ["Ga", 0.5111, 0.9914, 0.0802], ["Ga", 0.7545, 0.2443, 0.0819], ["Ga", 0.4987, 0.5035, 0.082], ["Ga", 0.7443, 0.7506, 0.0791], ["P", 0.1393, 0.3773, 0.0375], ["As", 0.3805, 0.125, 0.0436], ["P", 0.1278, 0.8678, 0.0529], ["As", 0.3855, 0.6412, 0.0373], ["P", 0.6153, 0.3606, 0.0461], ["As", 0.8781, 0.127, 0.0338], ["P", 0.6238, 0.8728, 0.0297], ["As", 0.8566, 0.6014, 0.041], ["Ga", 0.0525, 0.22, 0.9976], ["Ga", 0.2469, 0.9841, 0.0145], ["Ga", 0.011, 0.7361, 0.0182], ["Ga", 0.2383, 0.5363, 0.9979], ["Ga", 0.5118, 0.239, 0.0002], ["Ga", 0.7257, 0.0249, 0.9881], ["Ga", 0.5298, 0.7196, 0.9802], ["Ga", 0.7056, 0.4791, 0.9991], ["O", 0.2805, 0.8694, 0.5662], ["Si", 0.6527, 0.9715, 0.8664], ["Si", 0.5579, 0.4914, 0.6297], ["O", 0.0955, 0.902, 0.8366], ["Si", 0.2456, 0.8645, 0.612], ["Si", 0.1159, 0.0201, 0.8654], ["Si", 0.1102, 0.6769, 0.654], ["O", 0.7113, 0.3123, 0.6785], ["O", 0.5785, 0.2352, 0.6191], ["O", 0.7943, 0.743, 0.4622], ["Si", 0.9797, 0.0722, 0.6691], ["O", 0.6286, 0.1078, 0.6905], ["O", 0.2194, 0.2369, 0.7321], ["O", 0.1225, 0.1234, 0.4339], ["O", 0.4755, 0.4649, 0.8969], ["Si", 0.8971, 0.3972, 0.9453], ["O", 0.8965, 0.0581, 0.5665], ["O", 0.8332, 0.2868, 0.5806], ["O", 0.6365, 0.4388, 0.7487], ["O", 0.7487, 0.6273, 0.8803], ["Si", 0.8687, 0.3902, 0.4772], ["O", 0.0776, 0.5717, 0.9006], ["Si", 0.3126, 0.593, 0.542], ["O", 0.9913, 0.4472, 0.5678], ["Si", 0.5082, 0.1357, 0.9182], ["Si", 0.7996, 0.9421, 0.6344], ["O", 0.4446, 0.4928, 0.4542], ["Si", 0.4739, 0.3604, 0.863], ["O", 0.6963, 0.997, 0.5275], ["O", 0.1866, 0.9822, 0.9047], ["O", 0.9515, 0.9189, 0.4514], ["O", 0.1662, 0.1006, 0.976], ["O", 0.1742, 0.6009, 0.5584], ["O", 0.8069, 0.97, 0.9443], ["O", 0.4244, 0.6598, 0.7184], ["O", 0.8884, 0.8545, 0.5241], ["O", 0.7634, 0.1043, 0.6275], ["O", 0.5095, 0.8652, 0.5445], ["O", 0.2386, 0.6251, 0.6696], ["O", 0.4831, 0.022, 0.7653], ["O", 0.7173, 0.9961, 0.7527], ["O", 0.8897, 0.9724, 0.812], ["Si", 0.1991, 0.2838, 0.8425], ["O", 0.832, 0.4846, 0.7056], ["Si", 0.3233, 0.4534, 0.4759], ["O", 0.809, 0.461, 0.5169], ["O", 0.5454, 0.0135, 0.8951], ["O", 0.3981, 0.6589, 0.5767], ["Si", 0.608, 0.5019, 0.7924], ["O", 0.3805, 0.9622, 0.701], ["O", 0.5919, 0.8059, 0.7558], ["Si", 0.3917, 0.7852, 0.5499], ["O", 0.9796, 0.1741, 0.6337], ["O", 0.9231, 0.3498, 0.7617], ["Si", 0.3644, 0.9543, 0.7487], ["O", 0.3691, 0.8265, 0.6372], ["O", 0.9164, 0.8537, 0.9975], ["O", 0.0514, 0.5726, 0.6274], ["O", 0.1993, 0.6691, 0.7442], ["Si", 0.3732, 0.9642, 0.654], ["O", 0.5062, 0.6087, 0.7879], ["O", 0.9814, 0.0642, 0.8771], ["O", 0.3124, 0.927, 0.9684], ["O", 0.3645, 0.1267, 0.9279], ["O", 0.5287, 0.242, 0.8855], ["O", 0.8936, 0.7447, 0.8289], ["Si", 0.9151, 0.8067, 0.4785], ["O", 0.1, 0.065, 0.6946], ["O", 0.8991, 0.3981, 0.8976], ["O", 0.7569, 0.7391, 0.9503], ["Si", 0.1487, 0.1117, 0.7373], ["O", 0.2327, 0.7865, 0.449], ["O", 0.9681, 0.4644, 0.4534], ["Si", 0.6822, 0.7298, 0.9084], ["O", 0.7328, 0.5662, 0.8063], ["O", 0.2776, 0.3243, 0.4614], ["Si", 0.0253, 0.6347, 0.9396], ["Si", 0.475, 0.1494, 0.5975], ["O", 0.0327, 0.7197, 0.6926], ["Si", 0.4736, 0.7203, 0.7589], ["Si", 0.9528, 0.4562, 0.7308], ["Si", 0.2064, 0.357, 0.7056], ["O", 0.35, 0.4637, 0.5244], ["O", 0.2369, 0.0159, 0.7583], ["O", 0.205, 0.41, 0.597], ["Si", 0.8885, 0.3746, 0.5455], ["O", 0.5452, 0.7301, 0.9251], ["O", 0.0189, 0.8126, 0.7675], ["Si", 0.8282, 0.6165, 0.8391], ["O", 0.6414, 0.509, 0.595], ["Si", 0.4559, 0.4694, 0.945], ["Si", 0.8796, 0.1634, 0.5983], ["Si", 0.2913, 0.6037, 0.7136], ["Si", 0.7377, 0.0238, 0.7071], ["O", 0.3574, 0.2329, 0.5982], ["Si", 0.146, 0.674, 0.4599], ["O", 0.2115, 0.5513, 0.474], ["O", 0.7477, 0.0815, 0.8628], ["O", 0.6021, 0.5122, 0.6753], ["O", 0.4547, 0.3343, 0.9617], ["O", 0.1082, 0.6389, 0.4131], ["Si", 0.976, 0.8542, 0.8119], ["O", 0.768, 0.8843, 0.5929], ["O", 0.5872, 0.1319, 0.9615], ["O", 0.2424, 0.9986, 0.6332], ["O", 0.9415, 0.9506, 0.6446], ["O", 0.9357, 0.2923, 0.5082], ["O", 0.7313, 0.9107, 0.675], ["O", 0.3275, 0.5316, 0.9528], ["O", 0.5013, 0.9947, 0.4792], ["Si", 0.9966, 0.2548, 0.7883], ["O", 0.5656, 0.5441, 0.9711], ["O", 0.4727, 0.043, 0.631], ["O", 0.6371, 0.1327, 0.4269], ["Si", 0.3108, 0.3507, 0.6215], ["O", 0.5037, 0.0991, 0.5542], ["O", 0.032, 0.1333, 0.7644], ["Si", 0.6643, 0.1971, 0.6549], ["O", 0.5549, 0.4065, 0.825], ["O", 0.1874, 0.1374, 0.8475], ["O", 0.1247, 0.3138, 0.8017], ["O", 0.0271, 0.712, 0.4842], ["O", 0.0016, 0.3046, 0.9563], ["O", 0.2518, 0.3124, 0.6632], ["O", 0.3395, 0.7093, 0.5124], ["O", 0.9725, 0.7682, 0.9286], ["O", 0.8665, 0.0907, 0.7001], ["Si", 0.6012, 0.9407, 0.7753], ["O", 0.3389, 0.3258, 0.8457], ["Si", 0.6939, 0.4384, 0.7039], ["Si", 0.8794, 0.0835, 0.8436], ["O", 0.13, 0.7883, 0.6242], ["Si", 0.5502, 0.9918, 0.5234], ["O", 0.6102, 0.9376, 0.8221], ["O", 0.9844, 0.58, 0.7535], ["O", 0.1197, 0.364, 0.8727], ["O", 0.7681, 0.3719, 0.9645], ["O", 0.943, 0.5234, 0.839], ["Si", 0.0126, 0.4616, 0.876], ["Si", 0.8125, 0.9456, 0.5498], ["O", 0.0684, 0.4096, 0.7047], ["O", 0.9058, 0.2122, 0.8227], ["O", 0.1153, 0.6524, 0.9786], ["O", 0.7095, 0.8488, 0.8824], ["Si", 0.1039, 0.5097, 0.5873], ["O", 0.7656, 0.3419, 0.4494], ["O", 0.9284, 0.5385, 0.9571], ["Si", 0.2587, 0.0359, 0.942], ["Si", 0.0572, 0.6991, 0.7401], ["Si", 0.8656, 0.8395, 0.9536], ["O", 0.4224, 0.4416, 0.631], ["O", 0.2946, 0.4606, 0.7227], ["O", 0.3696, 0.8211, 0.7692]]}, "definitions": "The barrier for holes is the channel's valence edge less the insulator's, and that for electrons is the insulator's conduction edge less the channel's. By our own rule, the glass's valence edge passes over one filled level for every 20 anions, which in oxides usually puts it 0.2 to 0.7 eV under the highest, and with nitrogen can put it further. Its conduction edge passes over up to as many empty levels that are spread over fewer than ten atoms.", "run_times": ["r²SCAN and HSE06 on the channel's crystal in our DFT code (8 atoms): 49 s on 16 vCPUs (AMD EPYC).", "melt, quench and vibrations of the glass with PET-MAD, 6 runs (117 atoms): 2,438 to 2,602 s each on 4 vCPUs (AMD EPYC).", "r²SCAN relaxation of the glass in our DFT code, 6 runs (117 atoms): 114 to 294 s each on 16 vCPUs (AMD EPYC, Intel Xeon).", "levels of the glass in our DFT code, once with HSE06 and twice with dielectric-dependent PBE0, 6 runs (117 atoms): 205 to 374 s each on 16 vCPUs (AMD EPYC, Intel Xeon).", "melt and quench of the insulator on the channel with PET-MAD, 10 runs (241 atoms): 637 to 1,787 s each on 16 vCPUs (AMD EPYC, Intel Xeon).", "r²SCAN relaxation of the stack in our DFT code, 10 runs (241 atoms): 164 to 292 s each on 16 vCPUs (AMD EPYC, Intel Xeon)."]}